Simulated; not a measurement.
{"formula": "Cs4K2CuSi2O8", "space_group": "P4_2/mnm", "property": "phonon spectrum", "method": {"name": "harmonic phonons by finite displacements in r²SCAN", "program": "The DFT code for the forces and phonopy 4.13 for the interpolation, with our own scripts for the force constants and sums", "known_error": "In our tests of r²SCAN on magnetic insulators, mostly with a U, the highest optical frequency at Γ, without any longitudinal shift, was typically 1% from the measured one and at worst 35% (17 crystals), and the entropy, which lacks the spins' part, up to 22% too low (4)."}, "notes": ["The force constants are from frozen waves at 6 distinct wavevectors, on a superlattice that is at least 12 Å across.", "The LO–TO splitting is from Born charges and ε∞ found by perturbation theory with PBEsol+U, on the crystal as relaxed in PBEsol+U, with a U of 7 eV on Cu, so the longitudinal modes and the highest frequency are less sure than the rest.", "The sums over the modes are given whether or not the crystal survives to each temperature, and leave out anharmonicity, thermal expansion and the spins' part.", "An instability between the calculated wavevectors could be missed, as could a weak one to a uniform strain.", "The Debye temperature is that of a Debye spectrum with the same mean frequency, and can lie far from the usual one, which rests on the sound waves.", "The dispersion's lines are in the reciprocal axes of the conventional cell, and run from Γ up to the wave that doubles the primitive cell. A point with * is interpolated, which is least sure for the lowest branches, and can make a real mode imaginary. At ζ = 0 the longitudinal modes have their shift for that direction. Only the lowest and the highest modes are listed, and … stands for the rest.", "The remaining notes are on the crystal's structure and ground state.", "r²SCAN can choose the wrong magnetic order, or give one to a crystal that really has none."], "caution": "The crystal's structure or ground state is in some doubt; see the notes after the results.", "structure": {"cell": {"a": 10.468, "c": 6.105}, "sites": [["Cs", "8i", 0.1382, 0.6143, 0], ["K", "4f", 0.3973, 0.3973, 0], ["Cu", "2a", 0, 0, 0], ["Si", "4f", 0.1756, 0.1756, 0], ["O", "8i", 0.1477, 0.3285, 0], ["O", "8j", 0.1015, 0.1015, 0.207]], "relaxed_in": "r²SCAN", "starting_structure": "a measured one from the Crystallography Open Database"}, "values": {"has_imaginary_modes": false, "highest_frequency_cm-1": 952, "optical_frequencies_at_gamma_cm-1": [35, 42, 44, 44, 44, 50, 50, 50, 57, 57, 58, 58, 61, 61, 69, 69, 71, 73, 80, 80, 82, 82, 82, 100, 102, 102, 103, 103, 105, 106, 110, 118, 118, 118, 119, 130, 134, 134, 135, 147, 147, 147, 152, 157, 157, 158, 163, 163, 164, 179, 181, 185, 191, 207, 207, 247, 249, 249, 261, 294, 294, 295, 299, 319, 319, 351, 352, 439, 444, 452, 456, 461, 461, 463, 463, 472, 472, 503, 503, 527, 527, 561, 568, 777, 777, 783, 783, 787, 790, 792, 793, 890, 890, 910, 912, 916, 916, 935, 952], "frequencies_at_zone_boundary_cm-1": {"X": [27, 27, 38, 38, 39, 39, 49, 49, 51, 51, 54, 54, 57, 57, 59, 59, 65, 65, 70, 70, 76, 76, 80, 80, 87, 87, 98, 98, 100, 100, 103, 103, 114, 114, 117, 117, 119, 119, 131, 131, 133, 133, 143, 143, 144, 144, 152, 152, 160, 160, 172, 172, 185, 185, 207, 207, 209, 209, 249, 249, 249, 249, 294, 294, 297, 297, 324, 324, 351, 351, 441, 441, 455, 455, 463, 463, 465, 465, 472, 472, 503, 503, 534, 534, 565, 565, 777, 777, 783, 783, 789, 789, 793, 793, 893, 893, 913, 913, 927, 927, 951, 951], "M": [30, 30, 38, 38, 38, 38, 40, 40, 47, 47, 53, 53, 57, 57, 58, 58, 68, 68, 73, 73, 76, 76, 80, 80, 85, 85, 100, 100, 104, 104, 105, 105, 106, 106, 113, 113, 118, 118, 132, 132, 134, 134, 134, 134, 149, 149, 159, 159, 162, 162, 176, 176, 186, 186, 187, 187, 208, 208, 249, 249, 269, 269, 294, 294, 297, 297, 316, 316, 351, 351, 444, 444, 456, 456, 459, 459, 467, 467, 472, 472, 503, 503, 531, 531, 565, 565, 777, 777, 783, 783, 789, 789, 793, 793, 892, 892, 915, 915, 930, 930, 946, 946], "A": [33, 33, 41, 41, 42, 42, 50, 50, 53, 53, 58, 58, 64, 64, 66, 66, 66, 66, 73, 73, 80, 80, 84, 84, 86, 86, 97, 97, 109, 109, 121, 121, 122, 122, 124, 124, 128, 128, 131, 131, 136, 136, 139, 139, 162, 162, 162, 162, 176, 176, 178, 178, 180, 180, 191, 191, 202, 202, 257, 257, 263, 263, 313, 313, 314, 314, 322, 322, 359, 359, 442, 442, 455, 455, 456, 456, 458, 458, 489, 489, 513, 513, 515, 515, 563, 563, 781, 781, 786, 786, 786, 786, 818, 818, 890, 890, 907, 907, 909, 909, 922, 922], "R": [38, 38, 45, 45, 48, 48, 49, 49, 51, 51, 54, 54, 64, 64, 65, 65, 68, 68, 76, 76, 77, 77, 86, 86, 91, 91, 98, 98, 112, 112, 115, 115, 121, 121, 124, 124, 126, 126, 131, 131, 136, 136, 138, 138, 153, 153, 164, 164, 167, 167, 180, 180, 187, 187, 202, 202, 206, 206, 244, 244, 263, 263, 313, 313, 318, 318, 321, 321, 359, 359, 441, 441, 454, 454, 457, 457, 458, 458, 488, 488, 513, 513, 517, 517, 563, 563, 781, 781, 785, 785, 786, 786, 818, 818, 890, 890, 906, 906, 916, 916, 916, 916], "Z": [40, 40, 40, 40, 40, 40, 50, 50, 53, 53, 60, 60, 60, 60, 67, 67, 75, 75, 76, 76, 78, 78, 80, 80, 81, 81, 100, 100, 113, 113, 122, 122, 123, 123, 125, 125, 127, 127, 134, 134, 135, 135, 142, 142, 153, 153, 164, 164, 167, 167, 182, 182, 183, 183, 195, 195, 203, 203, 250, 250, 263, 263, 306, 306, 316, 316, 328, 328, 359, 359, 441, 441, 452, 452, 457, 457, 458, 458, 488, 488, 514, 514, 518, 518, 564, 564, 782, 782, 785, 785, 786, 786, 820, 820, 886, 886, 908, 908, 909, 909, 919, 919]}, "dispersion_cm-1": {"(ζ, 0, 0)": {"ζ = 0": [0, 0, 0, 35, 42, 44, 44, 44, 50, 50, 50, 57, 57, 58, 61, 61, 61, 69, 71, "…", 912, 916, 935, 950, 952], "ζ = 1/4*": [14, 21, 27, 36, 38, 43, 46, 47, 47, 52, 54, 54, 56, 57, 58, "…", 915, 918, 933, 950, 951], "ζ = 1/2": [27, 27, 38, 38, 39, 39, 49, 49, 51, 51, 54, 54, 57, 57, 59, 59, 65, 65, 70, 70, 76, 76, 80, 80, 87, 87, 98, 98, 100, 100, "…", 793, 793, 893, 893, 913, 913, 927, 927, 951, 951]}, "(ζ, ζ, 0)": {"ζ = 0": [0, 0, 0, 35, 42, 44, 44, 44, 50, 50, 50, 57, 57, 58, 61, 61, 61, 69, 71, "…", 912, 916, 935, 950, 952], "ζ = 1/4*": [13, 20, 37, 40, 40, 41, 42, 49, 49, 51, 51, 54, 56, 57, 61, "…", 915, 922, 933, 949, 950], "ζ = 1/2": [30, 30, 38, 38, 38, 38, 40, 40, 47, 47, 53, 53, 57, 57, 58, 58, 68, 68, 73, 73, 76, 76, 80, 80, 85, 85, 100, 100, 104, 104, "…", 793, 793, 892, 892, 915, 915, 930, 930, 946, 946]}, "(0, 0, ζ)": {"ζ = 0": [0, 0, 0, 35, 42, 44, 44, 44, 50, 50, 50, 57, 57, 58, 58, 61, 61, 69, 69, 71, 73, 81, "…", 910, 912, 916, 916, 935, 952], "ζ = 1/4*": [24, 24, 37, 42, 47, 47, 49, 49, 51, 52, 54, 56, 56, 59, 64, 64, 67, 72, 72, 77, 78, "…", 908, 911, 912, 912, 924, 939], "ζ = 1/2": [40, 40, 40, 40, 40, 40, 50, 50, 53, 53, 60, 60, 60, 60, 67, 67, 75, 75, 76, 76, 78, 78, 80, 80, 81, 81, 100, 100, 113, 113, 122, 122, "…", 820, 820, 886, 886, 908, 908, 909, 909, 919, 919]}}, "density_of_states": {"bin_width_cm-1": 50, "percent_of_modes": [8, 20, 16, 10, 4, 4, 5, 2, 2, 8, 4, 2, 0, 0, 0, 6, 1, 2, 6, 0]}, "mean_frequency_cm-1": 306, "mean_frequency_by_element_cm-1": {"Cs": 67, "K": 144, "Cu": 208, "Si": 559, "O": 415}, "debye_temperature_of_the_mean_frequency_K": 587, "widest_gap_cm-1": 209, "branch_groups": [{"branches": 58, "range_cm-1": [0, 217], "kinetic_energy_percent": {"Cs": 41, "O": 27, "K": 20}}, {"branches": 4, "range_cm-1": [244, 269], "kinetic_energy_percent": {"O": 74, "Si": 17}}, {"branches": 6, "range_cm-1": [294, 329], "kinetic_energy_percent": {"O": 84, "Cu": 13}}, {"branches": 2, "range_cm-1": [351, 359], "kinetic_energy_percent": {"O": 54, "Cu": 26, "Si": 19}}, {"branches": 2, "range_cm-1": [439, 444], "kinetic_energy_percent": {"O": 87, "Si": 13}}, {"branches": 8, "range_cm-1": [452, 489], "kinetic_energy_percent": {"O": 77, "Si": 17}}, {"branches": 4, "range_cm-1": [503, 543], "kinetic_energy_percent": {"O": 82, "Si": 14}}, {"branches": 2, "range_cm-1": [561, 568], "kinetic_energy_percent": {"O": 91}}, {"branches": 8, "range_cm-1": [777, 823], "kinetic_energy_percent": {"O": 77, "Si": 23}}, {"branches": 8, "range_cm-1": [886, 952], "kinetic_energy_percent": {"O": 54, "Si": 46}}], "zero_point_energy_meV_per_atom": 56.9, "vibrational_free_energy_meV_per_atom": {"50 K": 56, "100 K": 52, "200 K": 34, "298 K": 8, "600 K": -110, "1000 K": -322}, "vibrational_entropy_J_per_K_mol_atoms": {"50 K": 4.8, "100 K": 11.6, "200 K": 21.9, "298 K": 29.4, "600 K": 44.6, "1000 K": 56.7}, "isochoric_heat_capacity_J_per_K_mol_atoms": {"50 K": 7.4, "100 K": 12.4, "200 K": 17.3, "298 K": 19.9, "600 K": 23.2, "1000 K": 24.3}, "isochoric_specific_heat_at_298_K_J_per_g_K": 0.395, "mean_on_site_force_constant_N_per_m": {"Cs": 41, "K": 53, "Cu": 234, "Si": 684, "O": 229}, "rms_displacement_along_one_axis_at_298_K_Å": {"Cs": 0.14, "K": 0.129, "Cu": 0.11, "Si": 0.1, "O": 0.13}, "rms_displacement_along_one_axis_at_0_K_Å": {"Cs": 0.047, "K": 0.059, "Cu": 0.045, "Si": 0.046, "O": 0.067}, "rms_displacement_by_axis_at_298_K_Å": {"Cs": {"c": 0.129, "perpendicular to c": 0.145}, "K": {"c": 0.134, "perpendicular to c": 0.127}, "Cu": {"c": 0.096, "perpendicular to c": 0.116}, "Si": {"c": 0.093, "perpendicular to c": 0.104}, "O": {"c": 0.125, "perpendicular to c": 0.133}}}, "ground_state": {"method": "r²SCAN", "program": "dft", "energy_above_hull_meV_per_atom": 0, "magnetic_order": "ferromagnetic", "kind_of_order_is_decided_in_this_method": false}, "notes_on_the_results": {"notes": ["The optical frequencies at Γ are without the shift of the longitudinal modes, which takes none above the highest.", "The zone's boundary is listed only where a wave doubles the cell. The softest mode there has 67% of its kinetic energy on Cs and 14% on O, and moves the atoms mostly along c.", "The forces are those of its calculated ferromagnetic order at 0 K.", "The remaining notes are on the crystal's structure and ground state.", "The magnetic order is undecided, since the lowest states are too close to rank with confidence.", "The gap depends on the order: in r²SCAN and on the same k-points, another state, with opposed spins and no net moment, has a gap that is 0.07 eV wider.", "Without a U, the gap in r²SCAN of a compound with moments on an open d shell can be several times too narrow."]}, "run_times": {"this_property": ["r²SCAN single point, 74 runs (spin-polarised): from 32 s (34 atoms, 64 k-points) to 3.2 min (68 atoms, 32 k-points) on 16 vCPUs (AMD EPYC), summing to 2.7 h.", "PBEsol+U single point, 2 runs (34 atoms, 16 k-points, spin-polarised): 31 to 33 s each on 4 vCPUs (AMD EPYC).", "PBEsol+U single point (34 atoms, 54 k-points, spin-polarised): 20 s on 16 vCPUs (AMD EPYC).", "PBEsol+U search for the lowest filling of the orbitals (34 atoms, 4 k-points, spin-polarised, light settings): 23 s on 4 vCPUs (Intel Xeon).", "PBEsol+U relaxation (34 atoms, 16 k-points, spin-polarised, 6 steps): 27 s on 16 vCPUs (AMD EPYC).", "PBEsol+U single point with band energies, 2 runs (34 atoms, 54 k-points, spin-polarised): 25 s (bands at 19 k-points) and 31 s (bands at 28 k-points) on 16 vCPUs (AMD EPYC).", "PBEsol+U DFPT permittivity and Born charges with their ground state (34 atoms, 24 k-points, further k-points of its own for the field's response, spin-polarised): 91 s on 16 vCPUs (AMD EPYC).", "phonopy, phonon spectrum and thermal properties from given force constants (34 atoms): 5 s on 4 vCPUs (AMD EPYC).", "phonopy, phonon density of states from given force constants (34 atoms): 3 s on 4 vCPUs (AMD EPYC).", "phonopy, phonon dispersion from given force constants (34 atoms): 3 s on 4 vCPUs (AMD EPYC).", "Together these used 45 vCPU-hours."]}}